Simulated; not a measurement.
{"formula": "ScGaO3", "space_group": "P6_3/mmc", "property": "refractive index and optical absorption", "method": {"name": "r²SCAN by independent particles, moved to HSE06's gap, without excitons, local fields, phonons or spin–orbit coupling", "program": "dft", "known_error": "In our tests on 54 crystals with direct gaps over 1.2 eV, it missed the refractive index measured below the gap by 3% on average, while Abbe numbers were about a quarter too high, and absorption near the edge was often only half the measured."}, "notes": ["The remaining notes are on the crystal's structure and ground state.", "The gap in r²SCAN is typically 20 to 30% too narrow, by our tests."], "caution": "The crystal's structure or ground state is in some doubt; see the notes after the results.", "structure": {"cell": {"a": 3.286, "c": 11.755}, "sites": [["Sc", "2a", 0, 0, 0], ["Ga", "2c", "1/3", "2/3", 0.25], ["O", "2b", 0, 0, 0.25], ["O", "4f", "1/3", "2/3", 0.0841]], "relaxed_in": "r²SCAN", "starting_structure": "a calculated one from the Alexandria database"}, "values": {"refractive_index_at_long_wavelengths": 1.95, "electronic_permittivity": 3.8, "refractive_index_at_589_nm": 1.98, "refractive_index_at_589_nm_by_polarisation": {"across c": 2.0, "along c": 1.95}, "birefringence_at_long_wavelengths": 0.051, "birefringence_at_589_nm": 0.05, "abbe_number": 40, "onset_of_direct_absorption_at_1_per_μm_eV": 4.91, "onset_above_band_gap_eV": 0.2, "onset_of_direct_absorption_at_10_per_μm_eV": 6.16, "direct_absorption_at_589_nm_per_μm": 0, "efficiency_of_an_ideal_solar_cell_0.5_μm_thick_by_direct_absorption_percent": 0.0}, "ground_state": {"method": "r²SCAN", "program": "dft", "energy_above_hull_meV_per_atom": 14, "magnetic_order": "none"}, "notes_on_the_results": {"notes": ["Every transition is moved up by 1.12 eV, which makes the least direct gap 4.82 eV, as in HSE06. The band gap in HSE06 is 4.71 eV, and without phonons nothing is absorbed between the two.", "The transition across r²SCAN's least direct gap, at Γ, is allowed: its Kane energy 2|p|²/m is 2.00 eV, as a mean over polarisations (0.00 across c and 6.0 along c).", "Some polarisation reaches 1 per μm at 4.83 eV, and at 5.16 eV all of them do, a spread of 0.33 eV. By axis, it is first reached at 5.16 eV across c and 4.83 eV along c.", "Up to 12 eV, the mean ε₂, smoothed, has peaks of 4.8 at 7.2 eV and 6.0 at 9.8 eV.", "The onsets share the error of HSE06's gap. In our tests on crystals other than halides to which it gave 4 to 6 eV, HSE06 missed 14 measured band gaps by 0.4 eV on average, nearly always too narrow, and 28 edges of absorption by as much, either way.", "The remaining notes are on the crystal's structure and ground state.", "The crystal lies 14 meV per atom above another structure of this formula, one from the Materials Project in space group P6_3cm."]}, "run_times": {"this_property": ["HSE06 single point with band energies (10 atoms, 72 k-points, bands at 1 k-point): 9 s on 16 vCPUs (AMD EPYC).", "r²SCAN single point with independent-particle optics, 2 runs (10 atoms, 243 k-points): 8 s (1 k-point for the optics, 27 empty bands) and 2.5 min (37 empty bands) on 4 vCPUs (AMD EPYC).", "Together these used 13 vCPU-minutes."]}}